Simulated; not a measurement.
{"formula": "V5Zn2Ga2", "space_group": "C2/m", "property": "electric field gradients and quadrupole couplings", "method": {"name": "r²SCAN", "program": "dft", "known_error": "In our tests on 74 crystals, none a known magnet or with a U, 83 quadrupole couplings lay typically 10% from the measured ones, but small ones can be far off, and in four salts with nearly degenerate d orbitals Fe's Mössbauer splittings were mostly 1.6 to 3 times too large."}, "notes": ["The gradients are for atoms at rest. Vzz is the tensor's principal value of largest size. A coupling is the size of eQVzz/h, for the isotope's tabulated quadrupole moment Q (Stone, IAEA, INDC(NDS)-0833, 2021). A site's number counts its element's sites in the structure's order.", "The gradients are those of the magnetic state, whose order, uneven filling of the orbitals or slight distortion can give a site a gradient or an asymmetry that the structure's symmetry forbids. Where it makes a site's atoms differ, the largest is given. An NQR line leaves out the hyperfine field of that order, which would split it.", "The remaining notes are on the crystal's structure and ground state.", "r²SCAN can give a metal moments that are too large, or that the real one lacks, and can choose the wrong order."], "caution": "Some of these results are doubtful; see the notes after them.", "values": {"sites": {"V1": {"Vzz_1e21_V_per_m2": -3.03, "asymmetry": 0.05, "isotope": "51V", "quadrupole_coupling_size_MHz": 3.81, "highest_NQR_line_MHz": 0.816}, "V2": {"Vzz_1e21_V_per_m2": 2.48, "asymmetry": 0.08, "isotope": "51V", "quadrupole_coupling_size_MHz": 3.12, "highest_NQR_line_MHz": 0.668}, "V3": {"Vzz_1e21_V_per_m2": 1.42, "asymmetry": 0.32, "isotope": "51V", "quadrupole_coupling_size_MHz": 1.78, "highest_NQR_line_MHz": 0.378}, "Zn": {"Vzz_1e21_V_per_m2": -5.55, "asymmetry": 0.02, "isotope": "67Zn", "quadrupole_coupling_size_MHz": 16.4, "highest_NQR_line_MHz": 4.91}, "Ga": {"Vzz_1e21_V_per_m2": 2.81, "asymmetry": 0.05, "Vzz_axis": "towards a neighbouring V", "isotope": "69Ga", "quadrupole_coupling_size_MHz": 11.6, "highest_NQR_line_MHz": 5.81}}}, "structure": {"cell": {"a": 12.674, "b": 4.149, "c": 5.218, "beta": 112.21}, "sites": [["V", "2a", 0, 0, 0], ["V", "4i", 0.1117, 0, 0.6522], ["V", "4i", 0.4327, 0, 0.6479], ["Zn", "4i", 0.2182, 0, 0.3032], ["Ga", "4i", 0.3566, 0, 0.0415]], "relaxed_in": "r²SCAN", "starting_structure": "a calculated one from the Alexandria database"}, "ground_state": {"method": "r²SCAN", "program": "dft", "energy_above_hull_meV_per_atom": 91, "magnetic_order": "antiferromagnetic"}, "notes_on_the_results": {"notes": ["By Löwdin's projections, Ga's p orbital along the axis of Vzz holds 0.94 electrons, and the two across it 1.03 each on average. These counts move charge from anions to cations, so they compare only between sites with like neighbours, and to about 0.03 electron. In our tests an imbalance of under 0.2 electron followed the gradient poorly.", "At V1, V2, V3 and Zn, a coarser mesh of k-points may change the gradient by up to a quarter, or by 0.04 × 10²¹ V/m² where it is small."]}, "run_times": {"this_property": ["r²SCAN single point with electric field gradients, 2 runs (18 atoms, spin-polarised): 53 s (400 k-points) and 1.9 min (735 k-points) on 16 vCPUs (AMD EPYC).", "r²SCAN single point (18 atoms, 384 k-points, spin-polarised): 1.9 min on 16 vCPUs (Intel Xeon).", "Together these used 75 vCPU-minutes."]}}